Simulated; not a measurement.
{"formula": "HfNbSi2", "space_group": "Pmc2_1", "property": "electric field gradients and quadrupole couplings", "method": {"name": "r²SCAN", "program": "dft", "known_error": "In our tests on 74 crystals, 83 quadrupole couplings of various elements lay typically 10% from the measured ones, and within 25% four times in five, though small ones can be far off."}, "notes": ["The gradients are for atoms at rest. Vzz is the tensor's principal value of largest size. A coupling is the size of eQVzz/h, for the isotope's tabulated quadrupole moment Q (Stone, IAEA, INDC(NDS)-0833, 2021). A site's number counts its element's sites in the structure's order.", "Spin–orbit coupling is left out, which can move the gradients at and beside Hf. In our tests it moved some heavy elements' by next to nothing, and Bi's in Bi₂Se₃ by over half."], "caution": "Some of these results are doubtful; see the notes after them.", "values": {"sites": {"Hf": {"Vzz_1e21_V_per_m2": -4.86, "asymmetry": 0.9, "isotope": "177Hf", "quadrupole_coupling_size_MHz": 396, "highest_NQR_line_MHz": 77.5}, "Nb": {"Vzz_1e21_V_per_m2": -3.72, "asymmetry": 0.62, "Vzz_axis": "towards a neighbouring Si", "isotope": "93Nb", "quadrupole_coupling_size_MHz": 28.8, "highest_NQR_line_MHz": 4.64}, "Si1": {"Vzz_1e21_V_per_m2": -1.17, "asymmetry": 0.75}, "Si2": {"Vzz_1e21_V_per_m2": -1.26, "asymmetry": 0.39}}}, "structure": {"cell": {"a": 3.753, "b": 5.127, "c": 6.696}, "sites": [["Hf", "2a", 0, 0.1219, 0], ["Nb", "2b", 0.5, 0.3708, 0.351], ["Si", "2a", 0, 0.3895, 0.6318], ["Si", "2b", 0.5, 0.1167, 0.7188]], "relaxed_in": "r²SCAN", "starting_structure": "a calculated one from the Alexandria database"}, "ground_state": {"method": "r²SCAN", "program": "dft", "energy_above_hull_meV_per_atom": 80, "magnetic_order": "none"}, "notes_on_the_results": {"notes": ["By Löwdin's projections, Nb's d orbitals hold 4.50 electrons, and dxy + dx²−y² − (dxz + dyz)/2 − dz² is −0.08, with z along the axis of Vzz. These counts move charge from anions to cations, so they compare only between sites with like neighbours, and to about 0.03 electron. A positive imbalance makes Vzz more positive, but uneven p orbitals, which aren't counted, often outweigh it.", "At Hf, Si1 and Si2, a coarser mesh of k-points may change the gradient by up to a quarter, or by 0.04 × 10²¹ V/m² where it is small.", "Where the asymmetry is near 1, Vzz's sign and axis say little."]}, "run_times": {"this_property": ["r²SCAN single point with electric field gradients, 2 runs (8 atoms): 11 s (1,456 k-points) and 24 s (2,880 k-points) on 16 vCPUs (AMD EPYC).", "r²SCAN single point (8 atoms, 672 k-points): 47 s on 4 vCPUs (Intel Xeon).", "Together these used 12 vCPU-minutes."]}}